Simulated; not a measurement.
{"material": "amorphous Al₉₃Hf₇ oxide", "nominal_atomic_percent": {"Al": 36.69, "Hf": 2.76, "O": 60.55}, "how_its_cells_were_made": "The learned potential PET-MAD-S 1.6 cooled 6 melts of about 99 atoms (starting temperature 3100 to 3500 K) at 68 to 76 K/ps, with its pressure corrected to DFT's, to 45% of their starting temperature, and then to 300 K in a few ps. VASP, in r²SCAN+rVV10 without spin, then relaxed each glass's atoms and volume at 0 K. Springs kept the hot anions from pairing. So fast a quench leaves more disorder than a real glass has, and the composition may really crystallise or unmix.", "cell": "Number 4 of 6. One cell's values scatter about the glass's.", "atoms_in_the_cell": {"Al": 36, "Hf": 3, "O": 60}, "structure": {"method": "A learned potential's quench, last relaxed in r²SCAN+rVV10 by our DFT code.", "cubic_cell_side_angstrom": 10.187, "positions_angstrom": {"Al": [[1.61, 3.17, 5.76], [4.79, 8.35, 6.42], [7.37, 8.2, 0.73], [1.97, 0.19, 5.36], [7.37, 7.79, 8.25], [0.53, 5.3, 7.06], [8.69, 1.34, 9.75], [3.23, 0.34, 1.03], [1.04, 1.9, 2.93], [6.06, 3.12, 3.37], [9.53, 9.88, 1.83], [6.37, 8.95, 3.69], [1.16, 7.24, 4.67], [4.32, 1.26, 3.93], [3.47, 8.55, 3.59], [0.38, 8.29, 7.33], [5.41, 2.83, 6.73], [3.38, 7.91, 8.76], [8.78, 2.66, 2.5], [0.55, 5.04, 2.19], [6.39, 3.11, 0.2], [8.88, 3.41, 7.12], [0.36, 3.41, 9.96], [5.65, 5.62, 9.88], [8.01, 7.86, 5.59], [1.19, 9.7, 9.68], [6.54, 5.27, 6.87], [6.37, 0.63, 1.62], [3.27, 3.31, 1.15], [8.7, 5.56, 9.73], [3.34, 5.5, 6.36], [9.17, 7.13, 3.11], [2.7, 2.23, 8.54], [7.29, 5.63, 3.92], [0.11, 1.1, 7.42], [4.59, 7.64, 1.03]], "Hf": [[7.37, 1.27, 5.27], [3.68, 5.16, 3.44], [5.47, 0.46, 8.69]], "O": [[8.83, 8.11, 7.24], [3.84, 7.15, 2.55], [9.43, 2.44, 0.77], [10.16, 5.01, 0.47], [8.41, 7.28, 9.72], [2.41, 4.65, 1.99], [7.24, 7.4, 3.79], [4.89, 8.53, 4.65], [4.35, 2.83, 2.78], [0.2, 3.46, 2.87], [2.47, 0.73, 9.48], [2.12, 3.33, 9.8], [9.6, 7.76, 4.69], [6.11, 9.02, 1.86], [4.84, 3.99, 0.32], [2.92, 3.98, 4.9], [6.48, 6.17, 8.35], [7.64, 9.56, 4.86], [1.94, 8.84, 4.42], [4.96, 1.04, 0.53], [4.12, 6.6, 9.76], [7.11, 3.58, 7.03], [5.76, 4.89, 3.51], [3.65, 10.12, 2.76], [2.87, 6.41, 4.79], [2.11, 4.6, 7.25], [0.93, 6.87, 6.45], [1.54, 8.26, 8.71], [3.73, 7.08, 7.11], [7.04, 1.84, 9.33], [4.92, 4.65, 6.55], [4.24, 9.3, 7.84], [8.8, 8.3, 1.91], [9.62, 1.04, 2.95], [9.32, 5.07, 8.11], [1.42, 1.71, 4.61], [9.87, 0.17, 8.94], [10.19, 3.99, 5.98], [6.08, 0.7, 3.43], [6.24, 1.02, 6.91], [8.06, 0.23, 0.9], [6.92, 2.5, 1.79], [9.7, 2.6, 8.55], [4.39, 2.29, 8.1], [6.18, 6.81, 0.92], [7.28, 4.57, 10.11], [1.66, 1.99, 7.14], [6.49, 8.04, 6.66], [6.64, 9.05, 9.33], [3.59, 8.9, 0.28], [5.5, 2.45, 4.99], [0.8, 9.84, 6.58], [8.98, 1.68, 6.4], [3.65, 0.59, 5.39], [2.3, 1.84, 1.7], [0.76, 6.56, 3.03], [7.78, 2.93, 4.0], [0.94, 9.71, 1.19], [7.63, 5.86, 5.65], [8.64, 5.45, 2.81]]}}, "density": {"method": "The volume that VASP's r²SCAN+rVV10 gave after the learned potential's quench.", "known_error": "It was 4% from the measured density (root mean square) in 45 oxide glasses and dense films.", "g_per_cm3": 3.87}, "thermal_conductivity": {"method": "Calculated by the harmonic theory of Allen and Feldman, in r²SCAN+rVV10 without spin, by our plane-wave PAW DFT code. That relaxed the cell's atoms again at its volume, to 0.003 eV/Å, and found its force constants by perturbation theory, at 500 eV and Γ. They were interpolated to 4×4×4 wavevectors, with the long-ranged forces of the Born charges. A mode's diffusivity sums its couplings to the others by the heat flux, and we gave that sum's delta function a Gaussian's standard deviation of 1.6 meV, which is four spacings of the lower half of the modes. The modes have Bose–Einstein statistics, and the structure is frozen at every temperature. Anharmonicity, the long free paths of sound waves, any electrons' heat and a film's interfaces are left out.", "known_error": "It usually reads low, and it failed its check on films. For about 55 bulk oxide glasses at room temperature, it gave a median 0.8 of the measured value, and 0.65 to 1.1 for eight in ten. About a quarter of those were measured as diffusivities, which we multiplied by our own heat capacities. For 19 oxide and nitride films the median was 0.8 too, but that range was 0.5 to 1.6, and it predicted the changes between one laboratory's films no better than assuming none. In–Zn and In–Ga–Zn oxides read 0.45 to 0.75, and no oxide of Hf or Zr could be checked. Other temperatures are nearly unchecked, and the cold values can be much lower still, as Si₃N₄'s was at 100 K.", "at_300_k_w_per_m_k": 1.35, "along_x_y_and_z_at_300_k_w_per_m_k": [1.38, 1.31, 1.35], "by_temperature_w_per_m_k": {"100 K": 0.479, "150 K": 0.783, "200 K": 1.03, "250 K": 1.21, "300 K": 1.35, "400 K": 1.53, "500 K": 1.63, "600 K": 1.7}}, "dielectric_response": {"method": "Perturbation theory in r²SCAN+rVV10 by our DFT code, on a shifted 2×2×2 mesh, with the ions' part from the harmonic modes at Γ. One soft mode can dominate that part in a cell.", "known_error": "These weren't themselves checked against measurements. In 356 oxide cells both constants were a median 2% above those of a method in VASP, whose static constant erred by about 25% against measured oxides. That one was 1.6 to 1.8 times too high for five of nine films with much La or Zr, and only 0.4 to 0.6 of the four highest measured constants, those of Nb₂O₅, SrTa₂O₆, LaLuO₃ and a bismuth borate.", "electronic_dielectric_constant": 2.97, "static_dielectric_constant": 10.4, "mean_born_charges_e": {"Al": 2.8, "Hf": 4.55, "O": -1.91}}, "run_times": ["r²SCAN+rVV10 relaxation, perturbation theory with a field and Allen–Feldman sums in our DFT code (99 atoms): 357 s on 16 vCPUs (AMD EPYC)."]}